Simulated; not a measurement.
{"formula": "BaRhBiSb", "space_group": "Cmcm", "property": "Mössbauer parameters", "of": {"nucleus": "121Sb"}, "method": {"name": "r²SCAN+rVV10", "program": "dft", "known_error": "In our tests its isomer shifts missed 16 measured ones by 0.5 mm/s on average, and its quadrupole couplings missed 83 measured ones of various elements, three of them Sb's, by 10% in the median."}, "notes": ["The parameters are for atoms at rest. Velocities are for the γ ray of 37.13 keV. The coupling is eQVzz, for the ground level's tabulated quadrupole moment Q of −543 mb (Stone, IAEA, INDC(NDS)-0833, 2021).", "The isomer shift is against InSb, from the density at the nucleus by a straight line that is fitted to the measured shifts of 16 sites. In our tests that line put InSb itself at +0.47 mm/s, and not at zero. How well it ranks similar crystals hasn't been tested.", "Spin–orbit coupling is left out, which can move the gradients at and beside Bi and Sb. In our tests it moved some heavy elements' by next to nothing, and Bi's in Bi₂Se₃ by over half."], "structure": {"cell": {"a": 4.87, "b": 18.944, "c": 4.887}, "sites": [["Ba", "4c", 0, 0.1098, 0.25], ["Rh", "4c", 0, 0.3059, 0.25], ["Bi", "4c", 0, 0.4486, 0.25], ["Sb", "4c", 0, 0.7494, 0.25]], "relaxed_in": "r²SCAN+rVV10", "starting_structure": "a calculated one from the Open Quantum Materials Database"}, "values": {"sites": {"Sb": {"isomer_shift_mm_per_s": 1.11, "quadrupole_coupling_mm_per_s": 7.08, "Vzz_1e21_V_per_m2": -16.1, "asymmetry": 0.13, "Vzz_axis": "along b"}}}, "ground_state": {"method": "r²SCAN+rVV10", "program": "dft", "energy_above_hull_meV_per_atom": 5, "magnetic_order": "none"}, "notes_on_the_results": {"notes": ["By Löwdin's projections, Sb's valence shell holds 1.54 s and 3.34 p electrons, of which the p orbital along the axis of Vzz holds 1.26 electrons, and the two across it 1.04 each on average. These counts move charge from anions to cations, so they compare only between sites with like neighbours, and to about 0.03 electron. In our tests such counts followed large changes of a gradient, but not always those of about 10%. In a few test crystals an s electron was worth about −19 mm/s of shift, and a p electron +1."]}, "run_times": {"this_property": ["r²SCAN+rVV10 single point with electric field gradients, 2 runs (8 atoms): 15 s (972 k-points) and 29 s (1,944 k-points) on 16 vCPUs (AMD EPYC).", "r²SCAN+rVV10 single point (8 atoms, 400 k-points): 15 s on 16 vCPUs (AMD EPYC).", "Together these used 16 vCPU-minutes."]}}